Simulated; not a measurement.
{"formula": "SrAmHfTiO6", "space_group": "F-43m", "property": "electric field gradients and quadrupole couplings", "method": {"name": "r²SCAN+U (U = 1.4 eV on Ti)", "program": "dft", "known_error": "In our tests on 74 crystals, none a known magnet or with a U, 83 quadrupole couplings lay typically 10% from the measured ones, but small ones can be far off, and in four salts with nearly degenerate d orbitals Fe's Mössbauer splittings were mostly 1.6 to 3 times too large."}, "notes": ["The gradients are for atoms at rest. Vzz is the tensor's principal value of largest size. A coupling is the size of eQVzz/h, for the isotope's tabulated quadrupole moment Q (Stone, IAEA, INDC(NDS)-0833, 2021).", "Spin–orbit coupling is left out, which can move the gradients at and beside Am and Hf. In our tests it moved some heavy elements' by next to nothing, and Bi's in Bi₂Se₃ by over half.", "The gradients are those of the magnetic state, whose order, uneven filling of the orbitals or slight distortion can give a site a gradient or an asymmetry that the structure's symmetry forbids. Where it makes a site's atoms differ, the largest is given. An NQR line leaves out the hyperfine field of that order, which would split it.", "The remaining notes are on the crystal's structure and ground state.", "Nearly all the compounds of Am from which the hull is built are copies of like elements' compounds, so a missing competing phase is likelier than usual.", "A partly filled 5f shell has several states in r²SCAN, and a calculation can end in one that is up to 0.1 eV per atom above the lowest, with another gap and another ranking of the magnetic orders. In our tests against measurement, r²SCAN bound trivalent americium too weakly, by about 0.8 eV for each Am atom, and tetravalent by 0.4. So it can make americium divalent where it really isn't.", "The ground state's moments on americium are the spins alone, without the orbital moments that spin–orbit coupling brings. In trivalent americium, the usual kind, the orbital moment cancels the spin, so americium may really have no moment.", "r²SCAN puts the filled 5f levels of americium too high and the empty ones too low, which can close a gap, and then makes its magnetic order unreliable.", "r²SCAN+U can choose the wrong magnetic order, or give one to a crystal that really has none."], "caution": "The crystal's structure or ground state is in some doubt; see the notes after the results.", "values": {"sites": {"Sr": {"Vzz_1e21_V_per_m2": 0.0}, "Am": {"Vzz_1e21_V_per_m2": 0.0}, "Hf": {"Vzz_1e21_V_per_m2": 0.0}, "Ti": {"Vzz_1e21_V_per_m2": 0.0}, "O": {"Vzz_1e21_V_per_m2": 0.82, "asymmetry": 0.3, "Vzz_axis": "along ⟨110⟩", "isotope": "17O", "quadrupole_coupling_size_MHz": 0.505, "highest_NQR_line_MHz": 0.149}}}, "structure": {"cell": {"a": 8.028}, "sites": [["Sr", "4a", 0, 0, 0], ["Am", "4b", 0.5, 0.5, 0.5], ["Hf", "4c", 0.25, 0.25, 0.25], ["Ti", "4d", 0.75, 0.75, 0.75], ["O", "24g", 0.506, 0.25, 0.25]], "relaxed_in": "r²SCAN+U (U = 1.4 eV on Ti)", "starting_structure": "a guess, made by putting other elements into another crystal's structure, with its cell estimated from like compounds, by learned potentials and a fit to DFT's volumes"}, "ground_state": {"method": "r²SCAN+U", "program": "dft", "energy_above_hull_meV_per_atom": 54, "magnetic_order": "ferromagnetic"}, "notes_on_the_results": {"notes": ["By Löwdin's projections, O's p orbital along the axis of Vzz holds 1.65 electrons, and the two across it 1.66 each on average. These counts move charge from anions to cations, so they compare only between sites with like neighbours, and to about 0.03 electron. In our tests an imbalance of under 0.2 electron followed the gradient poorly.", "The remaining notes are on the crystal's structure and ground state.", "The crystal comes out as a metal with its U, which suits insulators: a U favours moments, and an order of charges or orbitals that would open a gap can be missed.", "Spin–orbit coupling takes the ground state's density of states at the Fermi level from 0.07 to 0.32 per eV per atom."]}, "run_times": {"this_property": ["r²SCAN+U single point with electric field gradients (10 atoms, 15×15×15 k-mesh, spin-polarised): 67 s on 16 vCPUs (Intel Xeon).", "r²SCAN+U single point with electric field gradients (10 atoms, 11×11×11 k-mesh, spin-polarised): 76 s on 4 vCPUs (Intel Xeon).", "r²SCAN+U single point (10 atoms, 864 k-points, spin-polarised): 1.9 min on 4 vCPUs (Intel Xeon).", "Together these used 31 vCPU-minutes."]}}